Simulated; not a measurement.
{"formula": "Au3TaTe4", "space_group": "P-43m", "property": "surface energy and band edges", "of": {"face": "(1 1 1)", "terminations": ["Ta, with 4 Te at 0.90 Å beneath it as cut", "3 Au, with 4 Te at 0.90 Å beneath it as cut"]}, "method": {"name": "r²SCAN+rVV10 on a slab, with HSE06 for the band edges that are marked so", "program": "dft", "known_error": "We haven't tested such a face's values against measurement."}, "notes": ["The slab's two sides differ, so its energy and stress are their means, and any pair of numbers is in the order of the terminations.", "The slab is bare and stoichiometric. A learned potential (PET-OMat) chose its cut and starting positions, from which r²SCAN+rVV10 relaxed it, with its middle held. A reconstruction may have been missed.", "The values leave out spin–orbit coupling.", "The remaining notes are on the crystal's structure and ground state.", "The gap in r²SCAN+rVV10 is typically 20 to 30% too narrow, by our tests."], "caution": "Some of these results are doubtful; see the notes after them.", "values": {"mean_surface_energy_J_per_m2": 0.55, "ionisation_energy_eV": null, "electron_affinity_eV": null, "mean_tensile_surface_stress_averaged_over_directions_N_per_m": -0.2, "outer_atoms_move_out_from_slab_middle_A": [{"Ta": -1.43}, {"Au": -0.43}]}, "structure": {"cell": {"a": 6.212}, "sites": [["Au", "3c", 0, 0.5, 0.5], ["Ta", "1b", 0.5, 0.5, 0.5], ["Te", "4e", 0.2468, 0.2468, 0.2468]], "relaxed_in": "r²SCAN+rVV10", "starting_structure": "a calculated one from the Alexandria database", "slab": {"atoms": 40, "thickness_A": 17.9, "surface_cell": {"a": 8.79, "b": 8.79, "gamma": 60.0}}}, "ground_state": {"method": "r²SCAN+rVV10", "program": "dft", "energy_above_hull_meV_per_atom": 8, "magnetic_order": "none"}, "notes_on_the_results": {"notes": ["Once relaxed, the slab seems to have an electric field inside, which tilts its levels from one face to the other. So its levels are unreliable, and aren't given as values.", "Relaxing moves Te atoms by up to 1.6 Å, so the values are of a face that has rearranged, and may no longer end as it was cut.", "The slab has a gap of at most 0.2 eV, because its faces have states of their own or charge passes between them. Moments or a larger reconstruction could widen the gap and lower the energy.", "The cut breaks 4.5 Au–Te (2.70 Å) and 1.5 Ta–Te (2.72 Å) bonds per nm², besides 4.5 Au–Ta (3.11 Å) contacts, for the two new faces together."]}, "run_times": {"this_property": ["The learned potential PET-OMat, first guess at the structure, which DFT may not use (8 atoms): 12 s on 4 vCPUs (AMD EPYC).", "The learned potential PET-OMat, screening and relaxations of candidate slabs, 3 runs (at most 128 atoms): from 48 s (1 face) to 2.4 min (8 faces) on 16 vCPUs, summing to 4.3 min.", "r²SCAN+rVV10 single point, 11 runs (cell with vacuum): from 22 s (48 atoms, 4 k-points) to 2.2 min (32 atoms, 81 k-points) on 16 vCPUs (Intel Xeon), summing to 10 min.", "r²SCAN+rVV10 single point, 9 runs: from 10 s (8 atoms, 4×4×4 k-mesh) to 2.7 min (8 atoms, 931 k-points) on 4 vCPUs (Intel Xeon), summing to 7.1 min.", "r²SCAN+rVV10 relaxation in a fixed cell, 7 runs (cell with vacuum): from 23 s (24 atoms, 6 k-points, 5 steps) to 1.8 min (64 atoms, 4 k-points, 4 steps) on 16 vCPUs (Intel Xeon), summing to 7.8 min.", "r²SCAN+rVV10 single point with band energies, 3 runs (cell with vacuum): from 1.7 min (40 atoms, 49 k-points, bands at 7 k-points) to 2.3 min (40 atoms, 12 k-points, bands at 20 k-points) on 16 vCPUs (Intel Xeon), summing to 6.1 min.", "r²SCAN+rVV10 single point with band energies, 2 runs (8 atoms, bands at 1 k-point): 9 s (54 k-points) and 9 s (32 k-points) on 4 vCPUs (Intel Xeon).", "HSE06 single point with band energies (8 atoms, 54 k-points, bands at 4 k-points): 41 s on 16 vCPUs (Intel Xeon).", "HSE06 single point, 3 runs (cell with vacuum): from 59 s (24 atoms, 4 k-points) to 3.1 min (48 atoms, 4 k-points) on 16 vCPUs (Intel Xeon), summing to 6.9 min.", "Together these used 10 vCPU-hours.", "These runs were for 4 cuts of its faces together."]}}